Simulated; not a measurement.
{"formula": "Tl2SnF6", "space_group": "P-3m1", "property": "refractive index and optical absorption", "method": {"name": "r²SCAN by independent particles, moved to HSE06's gap, without excitons, local fields, phonons or spin–orbit coupling", "program": "dft", "known_error": "In our tests on 54 crystals with direct gaps over 1.2 eV, it missed the refractive index measured below the gap by 3% on average, while Abbe numbers were about a quarter too high, and absorption near the edge was often only half the measured."}, "notes": ["If p, d or f levels of Tl form a band edge, spin–orbit coupling mixes them, which can shrink the spread between polarisations.", "The onsets rest on HSE06's gap, which is too narrow in such halides, and leave out excitons, which lower a real edge and so take back part of that error. In our tests on five, that gap lay from 1.5 eV under the measured edge of absorption to 0.3 above it.", "In our tests on five halides of Tl or Pb, HSE06's gap with the coupling was 0.4 to 1.0 eV narrower than the measured one.", "The remaining notes are on the crystal's structure and ground state.", "Without spin–orbit coupling, the gap in r²SCAN of a halide of Tl or Pb is typically about 10% too narrow.", "With spin–orbit coupling a gap in r²SCAN is usually too narrow, so it needn't be nearer the real one than the gap without."], "caution": "Some of these results are doubtful; see the notes after them.", "values": {"refractive_index_at_long_wavelengths": 1.73, "electronic_permittivity": 2.98, "refractive_index_at_589_nm": 1.75, "refractive_index_at_589_nm_by_polarisation": {"across c": 1.76, "along c": 1.74}, "birefringence_at_long_wavelengths": 0.025, "birefringence_at_589_nm": 0.028, "abbe_number": 36, "onset_of_direct_absorption_at_1_per_μm_eV": 5.55, "onset_above_band_gap_eV": 0.06, "onset_of_direct_absorption_at_10_per_μm_eV": 5.75, "direct_absorption_at_589_nm_per_μm": 0, "efficiency_of_an_ideal_solar_cell_0.5_μm_thick_by_direct_absorption_percent": 0.0}, "structure": {"cell": {"a": 6.042, "c": 4.798}, "sites": [["Tl", "2d", "1/3", "2/3", 0.3124], ["Sn", "1a", 0, 0, 0], ["F", "6i", 0.1574, 0.8426, 0.7715]], "relaxed_in": "r²SCAN", "starting_structure": "a calculated one from the Materials Project"}, "ground_state": {"method": "r²SCAN", "program": "dft", "energy_above_hull_meV_per_atom": 0, "magnetic_order": "none"}, "notes_on_the_results": {"notes": ["Every transition is moved up by 0.74 eV, which makes the least direct gap 5.55 eV, as in HSE06. The band gap in HSE06 is 5.49 eV, and without phonons nothing is absorbed between the two.", "The transition across r²SCAN's least direct gap, at K, is allowed: its Kane energy 2|p|²/m is 4.29 eV, as a mean over polarisations (6.4 across c and 0.00 along c). That is summed over the 2 transitions within about 0.03 eV of the lowest.", "Some polarisation reaches 1 per μm at 5.55 eV, and at 5.95 eV all of them do, a spread of 0.40 eV. By axis, it is first reached at 5.55 eV across c and 5.95 eV along c.", "Up to 13 eV, the mean ε₂, smoothed, has 5 peaks, of which the lowest in energy and the most prominent are 3.5 at 6.4 eV, 4.7 at 8.0 eV, 3.5 at 8.8 eV and 4.2 at 9.8 eV.", "Spin–orbit coupling, which is left out, narrows the least direct gap by 0.14 eV, and may move the onsets by as much.", "The remaining notes are on the crystal's structure and ground state.", "Learned potentials relaxed some other structures of this formula and put them higher, and DFT didn't calculate them, so one may still be lower."]}, "run_times": {"this_property": ["HSE06 single point with band energies (9 atoms, 36 k-points, bands at 4 k-points): 12 s on 16 vCPUs (AMD EPYC).", "r²SCAN single point with independent-particle optics, 2 runs (9 atoms, 150 k-points): 9 s (1 k-point for the optics, 20 empty bands) and 3.8 min (32 empty bands) on 4 vCPUs (AMD EPYC).", "Together these used 19 vCPU-minutes."]}}